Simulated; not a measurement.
{"formula": "CaYMgZn", "space_group": "P4mm", "property": "optical response and colour of a metal", "method": {"name": "r²SCAN", "program": "dft", "known_error": "In our tests on 21 metals, its reflectance near 633 nm missed the measured one by 4 percentage points in the median, but by 19 to 28 in copper, TiN and AuAl₂, and in an earlier test by 38 in VN."}, "notes": ["The spectrum is that of independent particles, without local fields or spin–orbit coupling. The free electrons' damping isn't calculated, but taken as 0.1 eV. The transitions between bands are smeared by 0.1 eV, and their lifetimes, which would smooth peaks and dips, are left out.", "A reflectance is a flat surface's at normal incidence, and the colour is that of its mirror reflection in daylight. They and ε are means over polarisations. The film is free-standing and has that mean ε, and the sunlight is AM1.5G. The sphere is far smaller than the wavelength, and a value for a range is a mean over photon energy. The dip is the lowest clear local minimum from 390 to 750 nm, and its place is only rough.", "These are the figures of the magnetic order that is given, and can change much with that order. The plasma energy and colour can be far off if the moments are false.", "The lowest plasmon is taken as the first energy at which ε₁ rises through zero with an ε₂ under 2, or under 5 if that zero is sharp. The strongest peak of energy loss can lie far higher. Over 8 eV ε₁ often grazes zero, so the plasmon can be many eV wide, and another zero could have counted. Its energy hasn't been tested against measurement."], "caution": "The crystal's structure or ground state is in some doubt; see the notes after the results.", "values": {"unscreened_plasma_energy_of_free_electrons_eV": 3.9, "least_unscreened_plasma_energy_over_polarisations_eV": 3.8, "polarisation_of_plasmon_and_onset": "none, as they are those of the mean ε", "lowest_plasmon_eV": 11.56, "interband_onset_eV": null, "reflectance_percent": {"450 nm": 50, "550 nm": 51, "633 nm": 54, "650 nm": 55}, "permittivity_at_633_nm": {"ε1": -4.1, "ε2": 12}, "dip_in_reflectance": {"wavelength_nm": 460, "reflectance_percent": 50}, "interband_ε2": {"0.5 eV": 73, "0.75 eV": 43, "1 eV": 26, "1.25 eV": 20, "1.5 eV": 15, "2 eV": 12, "3 eV": 9.6, "5 eV": 3.8}, "plasmonic_quality_−ε1/ε2_at_633_nm": 0.33, "colour_CIELAB": {"L*": 77, "a*": 0, "b*": 1, "C*": 1}, "sunlight_absorbed_by_an_opaque_piece_percent": 40, "daylight_through_a_10_nm_film_percent": 35, "width_of_hyperbolic_range_eV": 0.0, "absorption_of_a_small_sphere_in_water_um2_per_um3": {"400 to 700 nm": 24, "700 to 1350 nm": 7.3}, "mean_interband_ε2_from_800_to_2500_nm": 32}, "structure": {"cell": {"a": 3.685, "c": 7.752}, "sites": [["Ca", "1a", 0, 0, 0], ["Y", "1a", 0, 0, 0.4476], ["Mg", "1b", 0.5, 0.5, 0.7125], ["Zn", "1b", 0.5, 0.5, 0.2423]], "relaxed_in": "r²SCAN", "starting_structure": "a calculated one from the Alexandria database"}, "ground_state": {"method": "r²SCAN", "program": "dft", "energy_above_hull_meV_per_atom": 41, "magnetic_order": "ferromagnetic", "kind_of_order_is_decided_in_this_method": false}, "notes_on_the_results": {"notes": ["The free electrons' plasma energy is 3.90 eV (3.9 across c and 3.8 along c). With the transitions between bands, the lowest plasmon lies at 11.56 eV, where the mean ε₁ rises through zero and ε₂, with the free electrons' part, is 0.23.", "Up to 8 eV, the mean ε₂ of the transitions between bands has a local peak of 81 at 0.4 eV. It is already over 1 at 0.3 eV, the lowest energy that is looked at, so no onset is given. A clear window, in which it stays under 1 just above the plasmon, is looked for only where the plasmon lies under 5 eV.", "The absorption of a small sphere of it in water has no strong, clear peak between 0.5 and 5 eV, but rises to 108 μm² per μm³ by 5 eV. The sphere's plasmon needs ε₁ near −3.5 and a small ε₂.", "The remaining notes are on the crystal's structure and ground state.", "The magnetic order is undecided, since the lowest states are too close to rank with confidence. DFT often gives a metal weak moments that the real one lacks, so this one's may not be real."]}, "run_times": {"this_property": ["r²SCAN single point with independent-particle optics (4 atoms, 1,944 k-points, 63 bands, k·p interpolation between the k-points, spin-polarised): 2.9 min on 4 vCPUs (AMD EPYC)."]}}